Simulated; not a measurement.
{"formula": "LiAlO2", "space_group": "P4_12_12", "property": "sound speeds, the Debye temperature, and rough estimates of the thermal conductivity", "method": {"name": "Christoffel's equation for sound, starting from the crystal as relaxed in SCAN", "program": "VASP 6.6.1", "run_in": "SCAN", "by_quantity": ["Debye temperature, longitudinal speed of sound, transverse speed of sound: SCAN, from the elastic constants"], "in_general": "The elastic constants, from strained cells in the ground state's own method, give the speeds and the Debye temperature. Cahill's model gives the conductivity of a glass, and Slack's formula a rough one for the crystal, with no scattering calculated and the anharmonicity guessed from Poisson's ratio. In our test on 51 measured crystals, with r²SCAN's elastic constants, Slack's was typically off by a factor of 2.6, either way. The ground state's own program gives the stresses. Our own scripts fit the elastic constants to them, and apply the published formulas."}, "structure": {"cell": {"a": 5.152, "c": 6.232}, "sites": [["Li", "4a", 0.1859, 0.1859, 0], ["Al", "4a", 0.8245, 0.8245, 0], ["O", "8b", 0.1645, 0.7921, 0.9785]], "relaxed_in": "SCAN", "starting_structure": "a measured one from the Crystallography Open Database"}, "values": {"longitudinal_sound_speed_of_a_polycrystal_in_km/s": 8.16, "shear_sound_speed_of_a_polycrystal_in_km/s": 4.54, "Debye_mean_of_the_sound_speeds_in_km/s": 5.03, "highest_sound_speed_in_any_direction_in_km/s": 8.53, "lowest_sound_speed_in_any_direction_in_km/s": 3.58, "acoustic_impedance_of_a_polycrystal_in_MRayl": 21.6, "Debye_temperature_from_the_elastic_constants_in_K": 687, "least_lattice_thermal_conductivity_at_300_K_by_Cahill's_model_in_W/(m_K)": 1.48, "lattice_thermal_conductivity_at_300_K_by_Slack's_formula_in_W/(m_K)": 7.2}, "notes_on_the_results": {"notes": ["Sound, from the elastic constants by VASP's SCAN: in a polycrystal 8.16 km/s lengthwise and 4.54 in shear, from a bulk modulus of 103 GPa, a shear modulus of 54.5 GPa and a density of 2.65 g/cm³. Its acoustic impedance is 21.6 MRayl.", "The three waves' speeds in km/s are 7.49, 5.04 and 4.95 along a; 8.34, 4.95 and 4.95 along c. Over all directions they range from 3.58 to 8.53.", "Debye temperature: 687 K, from a mean speed of 5.03 km/s, which is over the single crystal's directions and weights the slowest waves most.", "Cahill's model gives 1.48 W/(m K) at 300 K for the conductivity that its lattice would have as a glass, which is roughly the least that it could have.", "Slack's formula gives 7.2 W/(m K) at 300 K, for 16 atoms in the primitive cell and a Grüneisen parameter of 1.63, which is only guessed from Poisson's ratio, 0.28. No scattering of phonons was calculated."]}, "run_times": {"this_calculation": ["The learned potential PET-OMat, finite-difference Hessian to precondition DFT's relaxation, 5 runs (16 atoms): 9 to 17 s each on 4 vCPUs (AMD EPYC), summing to 68 s.", "VASP, SCAN relaxation in a fixed cell for the elastic constants, 5 runs (16 atoms, 108 k-points): from 2.0 min (3 steps) to 12 min (17 steps) on 16 vCPUs, summing to 31 min.", "Together these used 8.3 vCPU-hours."]}}